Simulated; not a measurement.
{"formula": "VCrAlC", "space_group": "P-3m1", "property": "magnetocrystalline anisotropy and orbital moments", "method": {"name": "r²SCAN with spin–orbit coupling, in the projected form, by second variation, summed by tetrahedra", "program": "dft", "known_error": "On 20 ferromagnetic metals in our tests, given their measured structures and orders, it had the measured easy direction for 16 and the anisotropy constant within a factor of two for 10, but another order can reverse its sign. r²SCAN has no unique form for spins that can tilt. On 60 random magnets with small cells, in the DFT code but with smearing, older PAW data and coarser k-meshes, the spin–orbit part in its multicollinear form, which we trust less, differed from the projected form's by a median of 21%, and had the other sign for 6. In the projected form, second variation came within 10% of self-consistent runs for 56 of the 58 of those that had both."}, "notes": ["The anisotropy is for 0 K, and includes the dipolar energy. We haven't tested the orbital moments against measurements.", "An element's sites are numbered as they come in the structure.", "The remaining notes are on the crystal's structure and ground state.", "r²SCAN puts the magnetic metals Cr, Fe and Co too low in energy beside many of their compounds, so one that has been made can seem unstable, most of all where that element is among its competing phases.", "r²SCAN can give a metal moments that are too large, or that the real one lacks, and can choose the wrong order."], "caution": "The crystal's structure or ground state is in some doubt; see the notes after the results.", "structure": {"cell": {"a": 2.867, "c": 13.026}, "sites": [["V", "2d", "1/3", "2/3", 0.0871], ["Cr", "2d", "1/3", "2/3", 0.4162], ["Al", "2d", "1/3", "2/3", 0.7464], ["C", "1a", 0, 0, 0], ["C", "1b", 0, 0, 0.5]], "relaxed_in": "r²SCAN", "starting_structure": "a calculated one from the Materials Project"}, "values": {"anisotropy_constant_MJ_per_m3": 0.064, "anisotropy_energy_meV_per_magnetic_atom": 0.018, "easy_axis": "[0.50 1 0.31]", "hard_axis": "a", "direction_is_clear_of_the_k_point_error": true, "orbital_moments_μB": {"spins along [0.50 1 0.31]": {"V": -0.004, "Cr": -0.006}, "spins along [0.50 1 −0.12]": {"V": -0.004, "Cr": 0.006}}}, "ground_state": {"method": "r²SCAN", "program": "dft", "energy_above_hull_meV_per_atom": 75, "magnetic_order": "antiferromagnetic"}, "notes_on_the_results": {"notes": ["In the calculated order, spins are opposed in 2/3 of the Cr–Cr pairs at 2.74 Å and in 2/3 at 2.87 Å. The real crystal's pattern can be another.", "Spin–orbit coupling is added to the collinear state by second variation. In r²SCAN the spin moments within atomic spheres are V ±0.31, Cr ±1.34, C2 ±0.10 μB. The magnetic atoms are taken to be those of Cr.", "The easiest direction is [0.50 1 0.31]. Spins along [0.50 1 −0.12] cost 0.0184 meV per magnetic atom more, and along a, the hardest, 0.0306. The barrier between the first two is K = 0.064 MJ/m³, to within about 0.002 from the k-points and how they are summed. The order has less symmetry than the crystal, and this is for the domain whose spins are reversed by the shortest step along [110] and kept by that along a.", "In meV per magnetic atom, the energy along [0.50 1 −0.12] less that along [0.50 1 0.31] is made of +0.0019 from spin–orbit coupling in second variation with smearing, −0.0002 from removing the smearing and +0.0167 from the dipolar fields between the atoms (without a sample's shape). Half the change in each element's spin–orbit energy is V −0.0025, Cr +0.0022, Al +0.0021, C −0.0002. That splits what two elements cause together equally between them, and would add up to the first part if second order were exact.", "Orbital moments are means over a site's atoms, projected on orthogonalised (Löwdin) atomic orbitals, in second variation, and positive where parallel to the atom's spin.", "The dipolar part is summed over the spin density of the run without spin–orbit coupling. It leaves out each atom's field on itself, taking an atom to be all the points that lie nearest to it. With touching spheres as the atoms, it would be +0.0160 meV per magnetic atom, in place of +0.0167.", "In its projected form, r²SCAN sees the spin density only along the direction that is being tested, so a tilt of the spins away from that direction has no exchange field.", "The finest k-mesh has 2,592 points. The directions' energies are summed on it by tetrahedra, which have no smearing but converge more slowly with the k-mesh. The density, the spin and orbital moments and the elements' shares have a Gaussian smearing of 0.1 eV. The PAW data and the cutoff, of 528 eV, are the defaults of the DFT code.", "The remaining notes are on the crystal's structure and ground state.", "In its magnetic order, a distortion strains the crystal by up to 0.4% and shifts atoms by up to 0.03 Å, which is averaged out in the structure that is given."]}, "run_times": {"this_property": ["r²SCAN single point (16 atoms, 324 k-points, spin-polarised): 26 s on 8 vCPUs (Intel Xeon).", "NumPy and SciPy, dipolar sum over the spin density: 4 s on 8 vCPUs (Intel Xeon).", "r²SCAN single point with force-theorem magnetic anisotropy, continued from the converged state, 2 runs (16 atoms, 324 k-points, spin-polarised): 85 s and 6.3 min (2,592-point k-mesh for the non-self-consistent bands) on 8 vCPUs (Intel Xeon).", "Together these used 65 vCPU-minutes."]}}